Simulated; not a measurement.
{"formula": "NaPt3B", "space_group": "P6/mmm", "property": "Seebeck coefficient against doping and temperature", "of": {"carriers": "holes"}, "method": {"name": "Boltzmann equation at a constant relaxation time, on HSE06's bands with spin–orbit coupling, as our own script fitted them to its levels and r²SCAN's", "program": "The DFT code and BoltzTraP2 26.3.1", "known_error": "In our tests on five undoped semimetals at 300 K, it had the wrong sign in two, and missed the measured coefficients by 8 to 79 μV/K, while it gave another, Fe₂VAl, a false gap of about 1 eV. In later tests with the DFT code on ScAs and WSi₂, whose bands overlap by over 1 eV, it had the right signs, and missed their small coefficients by up to 7 μV/K. Our only test on a doped crystal whose bands overlap by over 0.1 eV in r²SCAN was Cu₃SbSe₄, which is really a semiconductor, and there it missed measured coefficients by up to 370 μV/K."}, "notes": ["Each mass is that of one parabolic band with as many holes and the same conductivity or Seebeck coefficient. Those are of the holes alone, and count the undoped crystal's own among them.", "The values without an axis are for grains of all orientations side by side.", "While one sign of carrier conducts, the coefficient depends on how the relaxation time changes with energy, and not on its length. The second set of values has scattering in proportion to the density of states, which in doped crystals missed measurements by more, nearly always falling short, and sometimes had the wrong sign. Among undoped semimetals it had the measured sign in CoSi, NbP, NbAs, TaAs and ScAs, but on r²SCAN's bands not in Fe₂VAl.", "Doping only moves the Fermi level in the static crystal's bands, which is crude at 10²¹ per cm³. Phonon drag and polarons are left out, and whether the crystal can be so doped or so heated isn't calculated."], "caution": "Some of these results are doubtful; see the notes after them.", "values": {"seebeck_coefficient_microvolt_per_K": null}, "structure": {"cell": {"a": 5.56, "c": 5.523}, "sites": [["Na", "1a", 0, 0, 0], ["Na", "1b", 0, 0, 0.5], ["Pt", "6i", 0.5, 0, 0.2577], ["B", "2c", "1/3", "2/3", 0]], "relaxed_in": "r²SCAN", "starting_structure": "a calculated one from the Materials Project"}, "ground_state": {"method": "r²SCAN", "program": "dft", "energy_above_hull_meV_per_atom": 0, "magnetic_order": "none"}, "notes_on_the_results": {"notes": ["The interpolation puts a band edge 83 meV beyond every calculated level, which is more than our check allows. So the figures are only a guide, and aren't counted as this crystal's values.", "The bands are r²SCAN's, corrected by a fit to HSE06's own levels at 48 k-points. Near the edges the fit misses a point that is left out of it by about 18 meV, on average.", "The bands have an overlap of 1.99 eV, against an overlap of 1.62 eV in r²SCAN with spin–orbit coupling. A narrow gap or an overlap can change much with the method, and these results with it. HSE06 was made self-consistent on a thin k-mesh, which can widen a narrow gap by about 0.05 eV.", "Within 0.3 eV of their top, the valence bands have maxima at a point near k = (0, 0, 0.29) (2 valleys) and at a point near k = (0.2, 0, 0) (6 valleys, 0.23 eV lower). Here k is in the reciprocal axes of the conventional cell. Valleys with a barrier of under 15 meV between them count as one.", "BoltzTraP2 interpolated the bands from 693 k-points that symmetry leaves distinct, and misses further points in and around the overlap by about 5 meV.", "If the real crystal has a gap, even HSE06 may leave it too narrow or closed, since the structure was relaxed without one, which can move the bonds that set it.", "The undoped crystal's own electrons and holes change the coefficient by 10 μV/K or more up to 10²¹ per cm³ at 300 K, up to 10²¹ at 600 K and up to 10²¹ at 900 K, and the second set's often at heavier doping and lower temperature too. Those values, of which some even have their sign reversed, hang on the overlap, and on giving electrons and holes the same relaxation time.", "The undoped values hang on the overlap, and the coefficient above all on the assumption that electrons and holes have the same relaxation time.", "No doping that was calculated gives the coefficient the carriers' own sign, so they have no power factor.", "The remaining notes are on the crystal's structure and ground state.", "Learned potentials relaxed some other structures of this formula and put them higher, and DFT didn't calculate them, so one may still be lower."]}, "run_times": {"this_property": ["r²SCAN+SOC single point with band energies, 13 runs (10 atoms, 8×8×8 k-mesh): from 13 s (bands at 6 k-points) to 28 s (bands at 83 k-points) on 16 vCPUs (AMD EPYC), summing to 4.5 min.", "Gaussian-process model of a hybrid's correction to the bands, 4 runs: 1 to 2 s each on 4 vCPUs (AMD EPYC), summing to 7 s.", "HSE06+SOC single point with band energies, 3 runs (10 atoms, 3×3×3 k-mesh, light settings): from 83 s (bands at 12 k-points) to 1.8 min (bands at 18 k-points) on 16 vCPUs (AMD EPYC), summing to 4.5 min.", "BoltzTraP2, band interpolation and Boltzmann transport (10 atoms, 17 bands, 693 irreducible k-points): 30 s on 4 vCPUs (AMD EPYC).", "BoltzTraP2, band interpolation and search for valleys (10 atoms, 17 bands, 693 irreducible k-points): 20 s on 4 vCPUs (AMD EPYC).", "Together these used 2.5 vCPU-hours."]}}